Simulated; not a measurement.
{"formula": "Ba3Bi2(PO4)4", "space_group": "C2/c", "property": "point defect", "of": {"defect": "interstitial Ba"}, "method": {"name": "r²SCAN supercell at one k-point, searched from several starting structures in PBEsol, corrected for its size, and set against HSE06's band edges", "program": "VASP 6.6.1, with our DFT code for the band edges and the permittivity, and pydefect 0.10.1 for the correction"}, "notes": ["Charges from +2 to −4 were calculated, in a supercell of 100 atoms whose images lie 11.1 Å apart. There, at one mean-value k-point, away from Γ, VASP relaxed 15 defect structures with PBEsol, and then, with r²SCAN, the best at each charge that the defect held. A relaxation stops, often at its first step in the second functional, once it is predicted to gain under 4 meV more in the first or 8 meV in the second, and that gain is counted. One that runs out of steps may have up to 50 meV left. The size correction (after Kumagai and Oba) uses a static permittivity of 9 to 26 by axis.", "The band edges are HSE06's, by our DFT code, 5.5 eV apart. Aligned by the mean electrostatic potential, HSE06's valence-band top lies 0.80 eV below r²SCAN's, and its conduction-band bottom 0.26 eV above r²SCAN's, whose gap is 4.48 eV with the supercell's settings. These values leave out spin–orbit coupling, which narrows the ground state's gap by 0.78 eV. Unless it is said below, a deep level stays put while those edges move, so its depth changes by that edge's shift.", "The remaining notes are on the crystal's structure and ground state.", "With spin–orbit coupling a gap in r²SCAN is usually too narrow, so it needn't be nearer the real one than the gap without."], "caution": "Some of these results are doubtful; see the notes after them.", "values": {"stable_charges": null, "transition_levels": null}, "structure": {"cell": {"a": 20.474, "b": 8.804, "c": 8.739, "beta": 109.99}, "sites": [["Ba", "4e", 0, 0.0548, 0.25], ["Ba", "8f", 0.2166, 0.0622, 0.7744], ["Bi", "8f", 0.0812, 0.4418, 0.6843], ["P", "8f", 0.1112, 0.2127, 0.9876], ["P", "8f", 0.1447, 0.3061, 0.4508], ["O", "8f", 0.0651, 0.319, 0.4031], ["O", "8f", 0.0737, 0.0889, 0.0467], ["O", "8f", 0.0795, 0.3736, -0.0034], ["O", "8f", 0.0949, 0.1934, 0.7987], ["O", "8f", 0.1695, 0.4263, 0.3517], ["O", "8f", 0.1733, 0.358, 0.6347], ["O", "8f", 0.1708, 0.1485, 0.4386], ["O", "8f", 0.1896, 0.2079, 0.0731]], "relaxed_in": "r²SCAN", "starting_structure": "a measured one from the Crystallography Open Database"}, "ground_state": {"method": "r²SCAN", "program": "our DFT code", "energy_above_hull_meV_per_atom": 0, "magnetic_order": "none"}, "notes_on_the_results": {"notes": ["The defect's levels aren't settled, since at a charge of −4 the whole cell rearranged. Started from the same rearrangement, the perfect supercell gains nothing that matters in PBEsol, so the rearrangement is the defect's own, and reaches too far for this cell.", "The study goes on without counting those runs of the defect, so none of the numbers below is settled. As the Fermi level rises through the gap, the defect's charge goes from +2 to 0, then −2, then −3, then −4. (+2/0) lies 3.42 eV above the valence-band top and 2.11 eV below the conduction-band bottom. It takes more than one electron at once (negative U), and there the charge +1 lies 0.33 eV higher. (0/−2) lies 4.03 eV above the valence-band top and 1.50 eV below the conduction-band bottom. It takes more than one electron at once (negative U), and there the charge −1 lies 0.25 eV higher. (−2/−3) lies 4.62 eV above the valence-band top and 0.91 eV below the conduction-band bottom. (−3/−4) lies 4.93 eV above the valence-band top and 0.60 eV below the conduction-band bottom.", "At a charge of +2, it has 7 O at 2.48 to 3.01 Å, and one Ba atom has moved 0.9 Å away from it. At a charge of 0, it has 6 O at 2.47 to 2.91 Å and 1 P at 2.96 Å, and one Bi atom has moved 1.3 Å away from it. At a charge of −2, it has 5 O at 2.42 to 2.81 Å, and one Bi atom has moved 2.1 Å away from it. At a charge of −3, with one unpaired electron and 69% of the atoms' spin on two Bi, it has 5 O at 2.42 to 2.79 Å, and one Bi atom has moved 2.1 Å away from it. At a charge of −4, it has 6 O at 2.42 to 2.83 Å, and one Bi atom has moved 1.7 Å away from it.", "Formation energy, not settled: 3.82 eV with the Fermi level in mid-gap (−1.72 eV at the valence-band top and 0.61 eV at the conduction-band bottom), under the conditions of growth that favour the defect most, with a chemical potential, counted from the element at 0 K, of −5.20 eV for Ba, in equilibrium with elemental Bi and solid Ba₃(PO₄)₂ from the Materials Project. Under the conditions that favour it least, it costs 1.76 eV more. Where the energy is below zero, the defect would form until it had moved the Fermi level.", "At a charge of 0 the defect can capture a hole from the valence-band top, which frees 3.09 eV. Its luminescence isn't settled, since its levels aren't, so these numbers are only for information. The atoms then move, by 11.5 amu^½ Å in mass-weighted distance, and give 1.30 eV to phonons, so the emission peaks at 1.79 eV. Of that relaxation, 0.30 eV is the correction for the cell's size, mostly for the ions' polarisation beyond it. The motion and its forces are only those within the cell. By the forces that set off that motion, the phonons' mean energy is 42 meV, and so the Huang–Rhys factor is 31. That makes the band 0.55 eV wide at half its height in the cold, and 0.67 eV at 300 K. The two states' parabolas cross 0.62 eV up, which is the classical barrier to capture without light. Any error in HSE06's gap passes into these energies. This capture is at the level (+1/0), 3.09 eV above the valence-band top and 2.45 eV below the conduction-band bottom. That isn't among the levels above, since the state at a charge of +1 misses being stable by 0.33 eV where it comes nearest. In that state, with one unpaired electron and 53% of the atoms' spin on one Bi, it has 7 O at 2.51 to 2.87 Å, and one Bi atom has moved 0.8 Å away from it.", "At a charge of −4 at least one starting structure didn't settle, or rearranged the whole cell, and is left out. At a charge of −2 or −3 or −4 the defect has more electrons than its kind usually holds. The extra electrons may be trapped on the host's atoms beside it, and no run shows whether they would be lower if trapped far away.", "These further numbers aren't settled. Another state at a charge of −4 isn't counted, since the whole cell rearranged. If it is counted, then by r²SCAN's own states, at +2, +1, 0, −1, −2, −3 and −4, (−2/−4) lies 0.98 eV below the conduction-band bottom.", "Only its likeliest places were calculated, so a lower one may have been missed. At a charge of −2 and −3 it has pushed one Bi so far that it may have taken that atom's site, and left that atom as the interstitial. The two may then cost less apart. Only the nearest neighbours are listed, so longer bonds may be left out.", "The remaining notes are on the crystal's structure and ground state.", "The ground state's band edges weren't searched for again with spin–orbit coupling, so its gap with that may be too wide.", "Without spin–orbit coupling, a wide gap in r²SCAN of an oxide of Bi is typically within about 10% of the measured edge of absorption."], "on_the_method": {"known_error": "This sort of defect wasn't checked systematically, but donors' levels deeper than 0.1 eV were 0.4 eV from measured ones on average, and anion vacancies' 0.6 eV; formation energies were 0.5 eV off for Schottky and Frenkel pairs, nearly all in halides, and a like calculation of neutral oxygen vacancies was 0.8 eV off."}}, "run_times": {"this_property": ["Our DFT code, r²SCAN single point (50 atoms, 16 k-points): 9 s on 16 vCPUs (AMD EPYC).", "Our DFT code, HSE06 single point with band energies (50 atoms, 9 k-points, bands at 2 k-points): 3.1 min on 16 vCPUs (AMD EPYC).", "Our DFT code, r²SCAN single point with band energies (50 atoms, 32 k-points, bands at 4 k-points): 10 s on 16 vCPUs (AMD EPYC).", "Our DFT code, r²SCAN DFPT Γ-point phonons, permittivity and Born charges with their ground state (50 atoms, 16 k-points, further k-points of its own for the field's response): 2.1 min on 16 vCPUs (AMD EPYC).", "pydefect, finite-size charge corrections, 23 runs: 2 to 3 s each on 4 vCPUs, summing to 56 s.", "Its runs, timed or not, include those on the perfect crystal, and any on an element, but not those behind its hull of competing phases."]}}